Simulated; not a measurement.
{"formula": "Sc3Hf4Zr2", "space_group": "P-1", "property": "orbital make-up of the electronic states", "method": {"name": "r²SCAN, with Löwdin's projections of the states", "program": "our DFT code", "known_error": "In our tests on 61 crystals, our DFT code and VASP agreed within 0.05 eV on a centre and 1 point on a share nine times in ten, but another choice of orbitals often changes a share by 10 to 60% of itself, and typically moves a centre by 0.1 eV, or by 0.3 for an early metal's d and 0.7 for a metal's p."}, "notes": ["Our DFT code projects the states on free atoms' orbitals, made orthogonal by Löwdin's method, and our own script averages over energy, so counts and shares are approximate.", "A shell's centre is the mean energy of the middle 80% of its filled states, over all its element's atoms, and its marks are the means around their 10% and 90% points. Its count includes its share of the bonds, so a formally empty shell has one too.", "Energies are from the Fermi level, and states are counted down to −17 eV. A shell may have gaps between its marks, so its centre is a mean and needn't be a level. Weight in a distant band can pull a mark far out, and the centre too.", "Densities of states are of both spins, and are converged to about 5%, except beside narrow peaks and in dips. Those at the Fermi level are averaged over about 0.1 eV, so beside a steep edge they take in its tail.", "The rest of the states lies in shells that aren't named, such as most elements' outer s, or in no orbital, as between the atoms. Most metals' empty p shells aren't projected on, so their neighbours' counts and shares take in part of that weight.", "The d shell of Sc is wide enough to take in part of the neighbours' states, so its weight in the filled states and at the Fermi level can be too high.", "These states are calculated without spin–orbit coupling, which would split Hf 5d."], "structure": {"cell": {"a": 6.35, "b": 7.792, "c": 8.704, "alpha": 79.68, "beta": 89.89, "gamma": 78.15}, "sites": [["Sc", "2i", 0.0814, 0.1737, 0.2172], ["Sc", "2i", 0.1722, 0.8174, 0.4569], ["Sc", "2i", 0.2536, 0.5029, 0.9992], ["Hf", "2i", 0.0009, 0.4958, 0.6678], ["Hf", "2i", 0.094, 0.1376, 0.8765], ["Hf", "2i", 0.3295, 0.1863, 0.5441], ["Hf", "2i", 0.4195, 0.8323, 0.778], ["Zr", "2i", 0.4138, 0.8543, 0.1208], ["Zr", "2i", 0.4995, 0.5011, 0.3314]], "relaxed_in": "r²SCAN", "starting_structure": "a calculated one from the Alexandria database"}, "values": {"filled_shells": {"Sc 3d": {"electrons_per_atom": 1.8, "centre_eV": -1.1, "lower_mark_eV": -2.6, "upper_mark_eV": -0.2}, "Hf 5d": {"electrons_per_atom": 3.1, "centre_eV": -1.34, "lower_mark_eV": -2.7, "upper_mark_eV": -0.4}, "Zr 4d": {"electrons_per_atom": 3.2, "centre_eV": -1.38, "lower_mark_eV": -2.7, "upper_mark_eV": -0.3}}, "states_at_the_fermi_level_per_eV_per_atom": 0.8, "mean_states_per_eV_per_atom_in_ranges_from_the_fermi_level": {"−1.5 to 0 eV": 1.2, "−0.3 to 0 eV": 0.94, "0 to 0.3 eV": 0.8, "0 to 1.5 eV": 1.16}, "shares_at_the_fermi_level_percent": {"Hf 5d": 38, "Sc 3d": 30, "Zr 4d": 20, "the rest": 13}, "states_at_the_fermi_level_per_eV_per_atom_of_its_element": {"Sc 3d": 0.72, "Hf 5d": 0.69, "Zr 4d": 0.71}}, "ground_state": {"method": "r²SCAN", "program": "our DFT code", "energy_above_hull_meV_per_atom": 44, "magnetic_order": "none"}, "notes_on_the_results": {"notes": ["Within 1.5 eV of the Fermi level the density of states, per eV and atom and averaged over about 0.1 eV, is highest (1.78) at the upper end of that range. Within 1.5 eV of the Fermi level it is lowest (0.78) at +0.10 eV."]}, "run_times": {"this_property": ["Our DFT code, r²SCAN single point with density of states (18 atoms, 120 k-points, 792-point k-mesh for the density of states): 8.4 min on 16 vCPUs (Intel Xeon)."]}}